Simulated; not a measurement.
{"property": "binding energies and charge levels of a defect pair", "host": "monoclinic HfO₂", "formula": "HfO2", "space_group": "P2_1/c", "defect": "Ba on a site of Hf next to Ta on a site of Hf", "symbol": "Ba_Hf–Ta_Hf", "method": "The defects' values and the gaps are calculated by DFT, and not measured. The main ones are the hybrid HSE06's, with PBE0's and r²SCAN's beside them where those were obtained. The program is the DFT code, a plane-wave PAW code, at 420 eV, with one mean-value k-point in each supercell. In every functional the cell is held at r²SCAN's lattice, and the host's sites and the distances between them are r²SCAN's. At each charge r²SCAN relaxed many starts in the small cell (sites, bonds made or broken, spins and random moves), and the best of those in the main cell. HSE06 then relaxed the best few at the charges that might be stable, with further starts where a carrier might settle on one atom. PBE0, whose gap is wider, relaxed HSE06's lowest states again. Charged cells have Kumagai and Oba's correction (Phys. Rev. B 89, 195205), by our own code, with the static permittivity. Band edges are the perfect crystal's in the same functional, a hybrid's from a coarse mesh plus r²SCAN's change to a fine one, and they aren't shifted to the measured gap. As a check of the size, r²SCAN's lowest structures were relaxed again in the large cell. There is no spin–orbit coupling, dispersion term or vibrational energy. Each run's spin is collinear and fixed. Open shells with no net spin were tried only on dangling bonds in a covalent crystal, or where some moments had turned over by themselves. Holes on separate anions were mostly tried only with parallel spins, so their net spin is undecided.", "known_error": "Against 60 measured levels of pairs, most of them in Si and none a deep one in an oxide, this method's HSE06 missed by 0.09 eV on average and by at most 0.42, so close levels or spins may be in the wrong order, and 14 of the 60 came out metastable or at or beyond a band's edge. Against 18 measured binding energies HSE06 missed by 0.21 eV on average and by at most 0.74, nearly always binding too strongly. Other functionals' values weren't checked against measurements. Levels in wide-gap oxides and nitrides are probably less sure, since they move with the share of exact exchange. The large cell moved about 95% of r²SCAN's levels and bindings by 0.09 eV or less, though it tends to move a layered host's further. Searching 61 defects again, with three times the random moves, found a lower state in HSE06 for 5 of them, by 0.2 to 0.5 eV, and at 7 of 183 stable charges.", "definitions": "The two parts are nearest neighbours of their kinds of site, and an interstitial lies beside its partner or on an atom beside it. A binding energy is the separate parts' energy less the pair's, so it's positive where they attract. At a fixed charge the parts share it in the cheapest way that their counted states allow, which may leave a hole (h⁺) or an electron (e⁻) to the crystal. At a given Fermi level each has its own stable charge, and electrons come and go at that level. A neutral defect is the lowest of its neutral state and its charged ones with their carriers given to the crystal, at the band's edge or self-trapped. Each charge has the lowest sites, shape and spin that were found for it, so a level may join states on unlike sites. Levels are thermodynamic. Stable charges, structures and unlabelled values are HSE06's. A level at or just beyond an edge is of a localised state, and may lie inside the real gap, above all where HSE06's is too narrow. Another functional's values are for the same charges, from its own valence band, and may lie outside its own gap. They're left out where no such state was obtained in it, or its lowest isn't counted. A state isn't counted if a carrier has over 30% of its weight spread on the far half of the atoms, so shallow, hydrogen-like levels are missing, and such a donor or acceptor shows as charged across the gap. Nor is one in which the host breaks down at an extreme charge, by joining its anions with more holes than the parts bring or by further atoms leaving their sites, though most that have a milder charge's shape do count, as do most pairs with v_O at +2. Such states weren't searched in full. A state's energy is its cell's less the perfect cell's, with its electrons exchanged at the valence band's top and no reservoir for its atoms. Its nearest atoms are in Å from its middle. An atom's moment is the spin in its share of the cell, which can be a neighbour's dangling bond's. A small v is a vacancy.", "notes_with_values_in_HSE06_unless_they_name_another_method": ["Some of these results are doubtful; see the notes after them."], "band_gap_eV": {"HSE06": 5.69, "PBE0": 6.45, "r2SCAN": 4.59}, "binding_energies": {"at_fixed_charge": [{"reaction": "Ba_Hf(+1) + Ta_Hf(+1) → Ba_Hf–Ta_Hf(+2)", "binding_eV": {"HSE06": 0.1, "r2SCAN": 0.05}}, {"reaction": "Ba_Hf(0) + Ta_Hf(+1) → Ba_Hf–Ta_Hf(+1)", "binding_eV": {"HSE06": 0.29, "PBE0": 0.29, "r2SCAN": 0.27, "r2SCAN_in_the_large_cell": 0.31}}, {"reaction": "Ba_Hf(-2) + Ta_Hf(+1) → Ba_Hf–Ta_Hf(-1)", "binding_eV": {"HSE06": 0.66, "PBE0": 0.66, "r2SCAN": 0.62, "r2SCAN_in_the_large_cell": 0.63}}, {"reaction": "Ba_Hf(-2) + Ta_Hf(0) → Ba_Hf–Ta_Hf(-2)", "binding_eV": {"HSE06": 0.24, "PBE0": 0.24, "r2SCAN": 0.26, "r2SCAN_in_the_large_cell": 0.26}}, {"reaction": "Ba_Hf(-2) + Ta_Hf(-1) → Ba_Hf–Ta_Hf(-3)", "binding_eV": {"HSE06": -0.2, "PBE0": -0.21, "r2SCAN": -0.14, "r2SCAN_in_the_large_cell": -0.14}}], "by_fermi_level_in_HSE06": [{"fermi_level": "the host's own trapped hole's", "reaction": "Ba_Hf(+1) + Ta_Hf(+1) → Ba_Hf–Ta_Hf(+2)", "doubt": "Undecided, since in HSE06 it would move by -0.7 eV with the rearranged states that aren't counted.", "binding_eV": {"HSE06": 0.1}}, {"fermi_level": "mid-gap", "reaction": "Ba_Hf(-2) + Ta_Hf(+1) → Ba_Hf–Ta_Hf(-1)", "binding_eV": {"HSE06": 0.66}}, {"fermi_level": "the conduction band's bottom", "reaction": "Ba_Hf(-2) + Ta_Hf(-1) → Ba_Hf–Ta_Hf(-3)", "binding_eV": {"HSE06": -0.2}}], "between_neutral_defects_in_HSE06": {"binding_eV": {"HSE06": 3.4}, "with_their_carriers_in_the_crystal": []}, "further_apart_in_r2SCAN": {"charge": -1, "about": "Some pairings beyond nearest neighbours, on the nearest pair's kinds of site, each relaxed once at its spin, with no search. A negative energy means that it's bound more strongly.", "pairings": [{"sites_apart_Å": 4.54, "energy_above_the_nearest_pair_eV": {"r2SCAN": 0.4}}]}}, "stable_charges_in_HSE06": [2, 1, -1, -2, -3], "charge_transition_levels": [{"transition": "(+2/+1)", "above_valence_band_eV": {"HSE06": 0.53, "r2SCAN": -0.08}, "below_conduction_band_in_HSE06_eV": 5.16}, {"transition": "(+1/-1)", "above_valence_band_eV": {"HSE06": 1.38, "PBE0": 1.77, "r2SCAN": 0.61, "r2SCAN_in_the_large_cell": 0.65}, "below_conduction_band_in_HSE06_eV": 4.3}, {"transition": "(-1/-2)", "above_valence_band_eV": {"HSE06": 4.97, "PBE0": 5.36, "r2SCAN": 4.23, "r2SCAN_in_the_large_cell": 4.23}, "below_conduction_band_in_HSE06_eV": 0.71}, {"transition": "(-2/-3)", "above_valence_band_eV": {"HSE06": 5.62, "PBE0": 6.03, "r2SCAN": 4.74, "r2SCAN_in_the_large_cell": 4.75}, "below_conduction_band_in_HSE06_eV": 0.07}], "levels_of_metastable_charges_between": [{"transition": "(+1/0)", "above_valence_band_eV": {"HSE06": 1.44, "r2SCAN": 0.53}, "below_conduction_band_in_HSE06_eV": 4.24}, {"transition": "(0/-1)", "above_valence_band_eV": {"HSE06": 1.32, "r2SCAN": 0.7}, "below_conduction_band_in_HSE06_eV": 4.37}], "parts_alone": {"Ba_Hf": {"stable_charges_in_HSE06": [1, 0, -2], "charge_transition_levels": [{"transition": "(+1/0)", "above_valence_band_eV": {"HSE06": 0.71, "r2SCAN": 0.14}, "below_conduction_band_in_HSE06_eV": 4.97}, {"transition": "(0/-2)", "above_valence_band_eV": {"HSE06": 1.57, "PBE0": 1.95, "r2SCAN": 0.79, "r2SCAN_in_the_large_cell": 0.81}, "below_conduction_band_in_HSE06_eV": 4.12}], "levels_of_metastable_charges_between": [{"transition": "(0/-1)", "above_valence_band_eV": {"HSE06": 1.62, "PBE0": 2.01, "r2SCAN": 0.71, "r2SCAN_in_the_large_cell": 0.7}, "below_conduction_band_in_HSE06_eV": 4.06}, {"transition": "(-1/-2)", "above_valence_band_eV": {"HSE06": 1.51, "PBE0": 1.89, "r2SCAN": 0.88, "r2SCAN_in_the_large_cell": 0.92}, "below_conduction_band_in_HSE06_eV": 4.18}]}, "Ta_Hf": {"stable_charges_in_HSE06": [1, 0, -1], "charge_transition_levels": [{"transition": "(+1/0)", "above_valence_band_eV": {"HSE06": 4.55, "PBE0": 4.95, "r2SCAN": 3.86, "r2SCAN_in_the_large_cell": 3.86}, "below_conduction_band_in_HSE06_eV": 1.13}, {"transition": "(0/-1)", "above_valence_band_eV": {"HSE06": 5.18, "PBE0": 5.58, "r2SCAN": 4.34, "r2SCAN_in_the_large_cell": 4.34}, "below_conduction_band_in_HSE06_eV": 0.51}]}}, "states": [{"method": "HSE06", "charge": 2, "stable_for_fermi_levels_eV": [0.0, 0.53], "net_spin_μB": 1, "structure": "One O lies between the sites, with 1 O at 1.45 Å, 3 Hf at 2.08 to 2.82 Å and 1 Ba at 2.71 Å. One Ba lies 0.54 Å from a 7-fold site of Hf, with 9 O at 2.39 to 3.30 Å. One Ta lies on a 7-fold site of Hf, with 7 O at 1.86 to 2.24 Å. A 3-fold site of O is empty, 1.13 Å from the O, 1.60 Å from the Ba and 3.99 Å from the Ta. Its largest moments, in μB, are 0.63 on O and 0.31 on O.", "energy_eV": {"HSE06": 15563.511}, "of_which_Kumagai_Oba_correction_eV": 0.161, "nearest_atoms": ["O 0.82 -1.31 0.56", "Ba -1.57 -0.33 -0.24", "Ta 0.97 2.69 -0.52", "O 2.11 -1.33 1.23", "O -0.64 1.81 -0.79", "O -0.14 4.15 0.15", "O 1.56 1.26 0.86", "O 0.31 3.28 -2.40", "O 2.51 3.73 -1.45", "Hf 0.97 -2.88 -0.80", "Hf 0.48 -0.31 2.39", "O 2.08 3.68 1.11", "O 2.01 1.10 -1.70", "O -2.99 -1.67 -1.74", "O -1.14 0.68 2.03", "O -3.17 -1.71 1.19", "O 0.04 -1.79 -2.30", "O -3.05 1.14 -1.83", "O 2.48 -1.49 -1.52", "O -0.91 -3.52 -0.75", "O -0.67 -1.92 2.82", "O -3.58 1.18 0.99", "O 1.66 -3.97 0.87", "Hf 3.17 0.09 -0.14", "O -5.00 -1.79 -2.42"], "next_state_found": {"method": "HSE06", "higher_by_eV": {"HSE06": 0.75}, "net_spin_μB": 3, "structure": "One Ta lies on a 7-fold site of Hf, with 7 O at 1.89 to 2.22 Å. One Ba lies 0.40 Å from a 7-fold site of Hf, with 8 O at 2.41 to 3.18 Å. Those two atoms are 3.70 Å apart. Its largest moments, in μB, are 0.72 on O, 0.65 on O, 0.51 on O, 0.44 on O, 0.30 on O and 0.21 on O."}}, {"method": "HSE06", "charge": 1, "stable_for_fermi_levels_eV": [0.53, 1.38], "net_spin_μB": 0, "structure": "One O lies between the sites, with 1 O at 1.45 Å, 3 Hf at 2.08 to 2.81 Å and 1 Ba at 2.68 Å. One Ba lies 0.55 Å from a 7-fold site of Hf, with 8 O at 2.38 to 3.05 Å. One Ta lies on a 7-fold site of Hf, with 7 O at 1.85 to 2.24 Å. A 3-fold site of O is empty, 1.16 Å from the O, 1.54 Å from the Ba and 4.00 Å from the Ta.", "energy_eV": {"HSE06": 15564.037}, "of_which_Kumagai_Oba_correction_eV": 0.019, "nearest_atoms": ["O 0.83 -1.33 0.56", "Ba -1.53 -0.31 -0.20", "Ta 0.95 2.69 -0.54", "O 2.11 -1.34 1.22", "O -0.67 1.83 -0.79", "O -0.15 4.16 0.13", "O 2.49 3.73 -1.47", "O 0.29 3.27 -2.43", "Hf 0.97 -2.89 -0.81", "O 1.53 1.24 0.85", "Hf 0.47 -0.32 2.39", "O 2.06 3.67 1.09", "O 1.98 1.10 -1.71", "O -2.81 -1.65 -1.70", "O -1.16 0.67 2.10", "O -3.18 -1.70 1.15", "O 0.06 -1.82 -2.33", "O -3.09 1.12 -1.83", "O 2.49 -1.49 -1.53", "O -0.88 -3.57 -0.78", "O -0.68 -1.93 2.80", "O 1.65 -3.98 0.85", "O -3.58 1.18 0.99", "Hf 3.15 0.08 -0.15"], "next_state_found": {"method": "HSE06", "higher_by_eV": {"HSE06": 0.04}, "net_spin_μB": 0, "structure": "One O lies between the sites, with 1 O at 1.44 Å, 3 Hf at 2.08 to 2.81 Å and 1 Ba at 2.69 Å. One Ba lies 0.58 Å from a 7-fold site of Hf, with 9 O at 2.37 to 3.37 Å. One Ta lies on a 7-fold site of Hf, with 7 O at 1.95 to 2.24 Å. A 3-fold site of O is empty, 1.19 Å from the O, 1.52 Å from the Ba and 4.53 Å from the Ta."}}, {"method": "HSE06", "charge": 0, "stable_for_fermi_levels_eV": null, "net_spin_μB": 1, "structure": "One Ba lies 0.37 Å from a 7-fold site of Hf, with 8 O at 2.39 to 3.29 Å. One Ta lies on a 7-fold site of Hf, with 7 O at 1.85 to 2.22 Å. Those two atoms are 3.96 Å apart. Its largest moments, in μB, are 0.51 on O and 0.44 on O.", "energy_eV": {"HSE06": 15565.481}, "of_which_Kumagai_Oba_correction_eV": 0}, {"method": "HSE06", "charge": -1, "stable_for_fermi_levels_eV": [1.38, 4.97], "net_spin_μB": 0, "structure": "One Ba lies on a 7-fold site of Hf, with 7 O at 2.34 to 2.58 Å. One Ta lies on a 7-fold site of Hf, with 7 O at 1.89 to 2.26 Å. Those two atoms are 3.37 Å apart.", "energy_eV": {"HSE06": 15566.803}, "of_which_Kumagai_Oba_correction_eV": 0.176, "nearest_atoms": ["Ba -1.19 0.15 -1.19", "Ta 1.19 -0.15 1.19", "O -0.36 0.93 1.11", "O 0.85 -0.84 -0.57", "O 0.00 -1.60 1.81", "O 1.86 1.32 2.51", "O 2.24 -1.13 2.74", "O 2.97 -1.16 0.30", "O 2.23 1.43 -0.05", "O -0.15 2.18 -1.81", "O -2.18 -1.38 -2.73", "O -2.59 -1.42 0.21", "O -2.56 1.48 -2.89", "O -2.97 1.53 0.05"], "next_state_found": {"method": "HSE06", "higher_by_eV": {"HSE06": 0.06}, "net_spin_μB": 0, "structure": "One Ba lies on a 7-fold site of Hf, with 7 O at 2.35 to 2.60 Å. One Ta lies on a 7-fold site of Hf, with 7 O at 1.82 to 2.74 Å. Those two atoms are 3.76 Å apart."}}, {"method": "HSE06", "charge": -2, "stable_for_fermi_levels_eV": [4.97, 5.62], "net_spin_μB": 1, "structure": "One Ba lies on a 7-fold site of Hf, with 7 O at 2.35 to 2.58 Å. One Ta lies on a 7-fold site of Hf, with 7 O at 1.94 to 2.34 Å. Those two atoms are 3.35 Å apart. Its largest moments, in μB, are 0.65 on Ta.", "energy_eV": {"HSE06": 15571.775}, "of_which_Kumagai_Oba_correction_eV": 0.528, "nearest_atoms": ["Ba -1.22 0.13 -1.14", "Ta 1.22 -0.13 1.14", "O 0.94 -0.67 -0.70", "O -0.44 0.97 1.13", "O -0.02 -1.64 1.79", "O 1.81 1.36 2.56", "O 2.26 -1.14 2.74", "O 2.26 1.48 -0.05", "O 3.01 -1.29 0.17", "O -0.15 2.15 -1.81", "O -2.20 -1.38 -2.72", "O -2.63 -1.44 0.22", "O -2.57 1.46 -2.87", "O -3.03 1.53 0.06"], "next_state_found": {"method": "HSE06", "higher_by_eV": {"HSE06": 0.07}, "net_spin_μB": 1, "structure": "One Ba lies on a 7-fold site of Hf, with 8 O at 2.34 to 3.31 Å. One Ta lies on a 7-fold site of Hf, with 7 O at 1.88 to 2.36 Å. Those two atoms are 3.73 Å apart. Its largest moments, in μB, are 0.66 on Ta."}}, {"method": "HSE06", "charge": -3, "stable_for_fermi_levels_eV": [5.62, 5.69], "net_spin_μB": 2, "structure": "One Ba lies on a 7-fold site of Hf, with 7 O at 2.32 to 2.59 Å. One Ta lies on a 7-fold site of Hf, with 7 O at 2.01 to 2.33 Å. Those two atoms are 3.38 Å apart. Its largest moments, in μB, are 1.17 on Ta.", "energy_eV": {"HSE06": 15577.392}, "of_which_Kumagai_Oba_correction_eV": 1.05, "nearest_atoms": ["Ba -1.25 0.13 -1.12", "Ta 1.25 -0.13 1.12", "O 0.87 -0.74 -0.75", "O -0.48 1.00 1.11", "O -0.08 -1.69 1.77", "O 1.76 1.41 2.60", "O 2.29 -1.19 2.75", "O 2.21 1.49 -0.07", "O 3.00 -1.30 0.12", "O -0.20 2.14 -1.83", "O -2.24 -1.39 -2.73", "O -2.69 -1.45 0.21", "O -3.09 1.52 0.04", "O -2.61 1.45 -2.88"], "next_state_found": {"method": "HSE06", "higher_by_eV": {"HSE06": 0.0}, "net_spin_μB": 0, "structure": "One O lies between the sites, with 1 Ta at 1.87 Å, 1 Hf at 2.10 Å, 3 O at 2.35 to 2.53 Å and 1 Ba at 2.47 Å. One Ba lies 0.44 Å from a 7-fold site of Hf, with 8 O at 2.34 to 3.19 Å. One Ta lies on a 7-fold site of Hf, with 7 O at 1.87 to 2.31 Å. A 3-fold site of O is empty, 1.07 Å from the O, 1.71 Å from the Ba and 1.97 Å from the Ta."}}, {"method": "HSE06", "charge": -4, "stable_for_fermi_levels_eV": null, "net_spin_μB": 1, "structure": "One Ba lies on a 7-fold site of Hf, with 7 O at 2.33 to 2.61 Å. One Ta lies on a 7-fold site of Hf, with 7 O at 2.02 to 2.33 Å. Those two atoms are 3.45 Å apart. Its largest moments, in μB, are 0.71 on Ta.", "energy_eV": {"HSE06": 15583.455}, "of_which_Kumagai_Oba_correction_eV": 1.678}, {"method": "HSE06", "charge": -5, "stable_for_fermi_levels_eV": null, "net_spin_μB": 0, "structure": "One Ba lies 0.38 Å from a 7-fold site of Hf, with 7 O at 2.37 to 2.68 Å. One Ta lies 0.44 Å from a 7-fold site of Hf, with 7 O at 2.10 to 2.38 Å and 1 Hf at 2.83 Å. Those two atoms are 3.40 Å apart. Of the host's other atoms, these have drawn together: O–Hf from 3.57 to 2.39 Å.", "energy_eV": {"HSE06": 15589.551}, "of_which_Kumagai_Oba_correction_eV": 2.483}, {"method": "HSE06", "charge": -7, "stable_for_fermi_levels_eV": null, "net_spin_μB": 0, "structure": "One Ta lies 0.43 Å from a 7-fold site of Hf, with 7 O at 2.09 to 2.39 Å and 1 Hf at 2.82 Å. One Ba lies 0.39 Å from a 7-fold site of Hf, with 7 O at 2.38 to 2.70 Å. Those two atoms are 3.39 Å apart. Of the host's other atoms, these have drawn together: Hf–O from 3.57 to 2.43 Å.", "energy_eV": {"HSE06": 15602.539}, "of_which_Kumagai_Oba_correction_eV": 4.427}], "search": {"charges_tried": [-7, -6, -5, -4, -3, -2, -1, 0, 1, 2], "r2SCAN_relaxations_in_the_small_cell": 583, "r2SCAN_relaxations_in_the_main_cell": 74, "HSE06_relaxations": 54}, "host_crystal": {"lattice": "relaxed in r²SCAN", "primitive_cell_Å": ["5.1140 0.0000 -0.0063", "0.0000 5.1815 0.0000", "-0.8642 0.0000 5.2243"], "atoms_Å": ["Hf 0.8923 0.2168 1.5230", "Hf 3.3574 4.9648 3.6950", "Hf 3.7896 2.8075 1.0828", "Hf 0.4602 2.3740 4.1351", "O -0.1845 3.8465 2.7241", "O 4.4343 1.3350 2.4938", "O 4.0022 1.2557 5.1060", "O 0.2476 3.9258 0.1120", "O 1.6318 0.8613 3.4243", "O 2.6180 4.3202 1.7937", "O 2.1859 3.4521 4.4058", "O 2.0639 1.7294 0.8121"], "static_permittivity_in_r2SCAN_xx_yy_zz": [19.8, 18.3, 15.0], "supercells": {"small": {"atoms": 96, "nearest_image_Å": 10.6}, "main": {"atoms": 144, "nearest_image_Å": 12.4, "matrix": [[-1, 2, -1], [1, 2, 1], [2, -1, -1]], "k_point": [0.23, -0.23, -0.208]}, "large": {"atoms": 288, "nearest_image_Å": 15.9}}}, "notes_on_the_results": {"notes_with_values_in_HSE06_unless_they_name_another_method": ["Ba_Hf–Ta_Hf(+2) has more of the host's atoms off their sites than at -1, so its further carriers may be held by the rearranged host as much as by the defect.", "Ba_Hf–Ta_Hf(+2) wasn't searched in full, and its shape wasn't carried to further charges.", "Ba_Hf–Ta_Hf(+1) has more of the host's atoms off their sites than at -1, so its further carriers may be held by the rearranged host as much as by the defect.", "Ba_Hf–Ta_Hf(-3) has another spin within 0.1 eV, so its spin is undecided.", "Ba_Hf(+1) has more of the host's atoms off their sites than at -2, so its further carriers may be held by the rearranged host as much as by the defect.", "Ba_Hf(+1) wasn't searched in full, and its shape wasn't carried to further charges or to pairs, so a pair's binding against it may be too weak.", "Ba_Hf(0) has more of the host's atoms off their sites than at -2, so its further carriers may be held by the rearranged host as much as by the defect.", "Ba_Hf(+2) has a state in which atoms of the host have joined or left their sites to take the further holes, which isn't counted. It would lie under the less positive charges for a Fermi level below 0.75 eV.", "In HSE06 the host traps a hole by itself, 0.10 eV from the band's edge, so a further one that a defect holds no more than 0.05 eV deeper isn't counted."]}, "run_times": ["search of many r²SCAN relaxations, four at a time, in the small cell, 14 runs (96 atoms): 2,124 to 4,817 s each on 16 vCPUs (AMD EPYC, Intel Xeon).", "r²SCAN relaxation, in the main cell, 76 runs: 79 to 1,106 s each on 8 vCPUs (AMD EPYC, Intel Xeon).", "HSE06 band edges, in the primitive cell (12 atoms): 17 s on 32 vCPUs (AMD EPYC).", "r²SCAN band edges, in the primitive cell, 2 runs (12 atoms): 8 to 42 s each on 32 vCPUs (AMD EPYC).", "HSE06 relaxation, in the main cell, 55 runs: 7 to 40 s each on one H100.", "r²SCAN relaxation, in the large cell: 94 s on 32 vCPUs (AMD EPYC).", "r²SCAN relaxation, in the large cell, 4 runs: 8 to 14 s each on one H100.", "PBE0 relaxation, in the main cell, 5 runs: 7 to 15 s each on one H100.", "PBE0 band edges, in the primitive cell (12 atoms): 15 s on 32 vCPUs (AMD EPYC)."]}